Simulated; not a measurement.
{"formula": "Cd2SnGeAs4", "space_group": "I-4", "property": "relaxed structure and formation energy", "method": {"name": "r²SCAN+rVV10", "program": "dft", "known_error": "On compounds with a large volume per atom in our tests, it missed measured formation enthalpies by 0.06 eV per atom and volumes by 1.7% on average. Its competing phases and elements may have used any of our builds. Put on one zero, their energies agreed within 0.13 meV per atom in nine of ten, but about one magnetic run in fifty ended in another state."}, "notes": ["A learned potential took the relaxation's first steps, and DFT finished it. No distortion of lower symmetry was looked for, except any that an order of spins or orbitals brings, so the crystal may be unstable against one.", "The hull is built from a list of measured and predicted phases of these elements, in the same method. Most of those were relaxed by a learned potential and then loosely by DFT, which in a few left the potential's cell as it was.", "A label such as Cd1 counts that element's sites, in the structure's order.", "Our list of phases has no other structure of this formula, so none was compared.", "The relaxed crystal is itself among the listed phases, one from the Materials Project."], "caution": "Some of these results are doubtful; see the notes after them.", "structure": {"cell": {"a": 6.034, "c": 11.614}, "sites": [["Cd", "2a", 0, 0, 0], ["Cd", "2c", 0, 0.5, 0.25], ["Sn", "2b", 0, 0, 0.5], ["Ge", "2d", 0, 0.5, 0.75], ["As", "8g", 0.2337, 0.264, 0.6306]], "relaxed_in": "r²SCAN+rVV10", "before_relaxation": {"source": "a calculated one from the Materials Project", "space_group": "I-4", "cell": {"a": 6.149, "c": 11.822}, "sites": [["Cd", "2a", 0, 0, 0], ["Cd", "2c", 0, 0.5, 0.25], ["Sn", "2b", 0, 0, 0.5], ["Ge", "2d", 0, 0.5, 0.75], ["As", "8g", 0.2339, 0.2629, 0.6305]]}}, "values": {"formation_energy_eV_per_atom": -0.153, "energy_above_hull_meV_per_atom": 3, "cohesive_energy_eV_per_atom": 2.96, "band_gap_eV": 0.07, "gap_is_direct": true, "least_direct_gap_eV": 0.07, "density_g_per_cm3": 5.62, "volume_Å3_per_atom": 26.43, "magnetic_order": "none", "formation_energy_with_spin_orbit_eV_per_atom": -0.153, "band_gap_with_spin_orbit_eV": 0.0, "states_at_fermi_level_with_spin_orbit_per_eV_per_atom": 0.002, "dimensions_of_bonding": 3, "is_polar": false, "nearest_neighbours_Å": {"Ge–As": 2.44, "Sn–As": 2.61, "Cd–As": 2.63}, "neighbours": {"Cd1": "4 As at 2.63 Å [CdAs₄ tetrahedron]", "Cd2": "4 As at 2.65 Å [CdAs₄ tetrahedron, angles 106 to 117°]", "Sn": "4 As at 2.61 Å [SnAs₄ tetrahedron]", "Ge": "4 As at 2.44 Å [GeAs₄ tetrahedron]", "As": "1 Ge at 2.44 Å, 1 Sn at 2.61 Å and 2 Cd at 2.63 and 2.65 Å"}, "lowest_mixture_of_other_formulas": [{"formula": "CdGeAs2", "space_group": "I-42d", "share_of_atoms": 0.5, "formation_energy_eV_per_atom": -0.132, "structure_is_from": "the Materials Project"}, {"formula": "CdSnAs2", "space_group": "I-42d", "share_of_atoms": 0.5, "formation_energy_eV_per_atom": -0.181, "structure_is_from": "the Materials Project"}], "energy_above_that_mixture_meV_per_atom": 3}, "notes_on_the_results": {"notes": ["The values with spin–orbit coupling rest on a further run, with no atom moved. All the others leave it out. The states at the Fermi level that it has with the coupling are averaged over about 0.1 eV, and the mesh of k-points doesn't resolve so few.", "With a gap as narrow as this crystal's, r²SCAN+rVV10 can put the wrong valley lowest, as it does in Ge.", "Through its 4 As, each Cd shares corners with 4 Cd (Cd–As–Cd 105°), 4 Sn and 4 Ge. Through its 4 As, Sn shares corners with 8 Cd and 4 Ge. Through its 4 As, Ge shares corners with 8 Cd and 4 Sn.", "The formation energy is relative to hcp Cd, grey Sn, diamond Ge and grey As.", "No moments survive from a start with parallel spins.", "The band gap is direct, at Γ.", "With spin–orbit coupling any gap is at most 0.01 eV.", "In r²SCAN+rVV10, a gap as narrow as this crystal's is often half the real one, or less."]}, "run_times": {"relaxation_and_ground_state": ["r²SCAN+rVV10 single point, 4 runs (8 atoms): from 12 s (128 k-points) to 21 s (144 k-points, spin-polarised, light settings) on 4 vCPUs (AMD EPYC), summing to 61 s.", "r²SCAN+rVV10 single point (8 atoms, 432 k-points): 8 s on 16 vCPUs (AMD EPYC).", "r²SCAN+rVV10 relaxation (8 atoms, 200 k-points, 5 steps): 12 s on 16 vCPUs (AMD EPYC).", "r²SCAN+rVV10 single point with band energies (8 atoms, 200 k-points, bands at 162 k-points): 13 s on 16 vCPUs (AMD EPYC).", "r²SCAN+rVV10 single point with band energies, 2 runs (8 atoms, 200 k-points): 14 s (bands at 3 k-points) and 18 s (bands at 20 k-points) on 4 vCPUs (AMD EPYC).", "r²SCAN+rVV10+SOC single point with band energies (8 atoms, 128 k-points, bands at 8 k-points): 10 s on 16 vCPUs (AMD EPYC).", "r²SCAN+rVV10+SOC single point with density of states (8 atoms, 5×5×5 k-mesh, 10×10×10 k-mesh for the density of states): 1.7 min on 16 vCPUs (Intel Xeon 6975P-C).", "Together these used 45 vCPU-minutes."]}}